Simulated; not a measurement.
{"formula": "La2Te2S", "space_group": "Cmc2_1", "property": "Seebeck coefficient against doping and temperature", "of": {"carriers": "holes"}, "method": {"name": "Boltzmann equation at a constant relaxation time, on r²SCAN's bands with spin–orbit coupling and without rVV10", "program": "The DFT code and BoltzTraP2 26.3.1", "known_error": "In our only tests with gaps over 1 eV in r²SCAN, on three oxides and TiCoSb, whose gaps reach 2.2 eV, it fell short of all 14 measured coefficients, typically by a third. Our checks add no k-points between the lines that a note describes, so a value can occasionally be off by several times what they show, above all where many bands cross near an edge, as in a supercell."}, "notes": ["Each mass is that of one parabolic band with as many holes and the same conductivity or Seebeck coefficient.", "The values without an axis are for grains of all orientations side by side.", "While one sign of carrier conducts, the coefficient depends on how the relaxation time changes with energy, and not on its length. The second set of values has scattering in proportion to the density of states, which in doped crystals missed measurements by more, nearly always falling short, and sometimes had the wrong sign.", "The highest power factor is sought among the dopings of 10¹⁷ to 10²¹ per cm³ that give the coefficient the carriers' own sign, and leave the Fermi level within 0.5 eV of the gap.", "Doping only moves the Fermi level in the static crystal's bands, which is crude at 10²¹ per cm³. Phonon drag and polarons are left out, and whether the crystal can be so doped or so heated isn't calculated.", "The remaining notes are on the crystal's structure and ground state.", "The gap in r²SCAN+rVV10 is typically 20 to 30% too narrow, by our tests.", "With spin–orbit coupling a gap in r²SCAN+rVV10 is usually too narrow, so it needn't be nearer the real one than the gap without."], "structure": {"cell": {"a": 4.541, "b": 17.77, "c": 8.223}, "sites": [["La", "4a", 0, 0.0514, 0], ["La", "4a", 0, 0.3228, 0.0772], ["Te", "4a", 0, 0.3023, 0.4709], ["Te", "4a", 0, 0.4501, 0.8037], ["S", "4a", 0, 0.0955, 0.6607]], "relaxed_in": "r²SCAN+rVV10", "starting_structure": "a calculated one from the Alexandria database"}, "values": {"net_doping_per_cm3": [1e+18, 1e+19, 1e+20, 1e+21], "seebeck_coefficient_microvolt_per_K": {"300 K": [560, 364, 187, 66], "600 K": [676, 478, 286, 121], "900 K": [732, 538, 342, 160]}, "seebeck_coefficient_with_scattering_by_density_of_states_microvolt_per_K": {"300 K": [481, 285, 110, 32], "600 K": [593, 395, 205, 61], "900 K": [639, 462, 267, 98]}, "seebeck_coefficient_by_axis_microvolt_per_K": {"a": {"300 K": [603, 406, 221, 67], "600 K": [692, 494, 297, 110], "900 K": [726, 532, 334, 140]}, "b": {"300 K": [552, 356, 180, 74], "600 K": [676, 478, 287, 125], "900 K": [728, 536, 340, 155]}, "c": {"300 K": [532, 336, 158, 62], "600 K": [658, 461, 271, 137], "900 K": [740, 545, 351, 185]}}, "conductivity_over_relaxation_time_1e18_per_ohm_m_s": {"300 K": [0.019, 0.19, 1.7, 12], "600 K": [0.014, 0.14, 1.3, 11], "900 K": [0.011, 0.11, 1.1, 9.2]}, "conductivity_over_relaxation_time_by_axis_1e18_per_ohm_m_s": {"a": {"300 K": [0.02, 0.21, 2.1, 20], "600 K": [0.019, 0.19, 1.9, 17], "900 K": [0.016, 0.16, 1.6, 13]}, "b": {"300 K": [0.0076, 0.075, 0.66, 4.6], "600 K": [0.0054, 0.054, 0.52, 4.2], "900 K": [0.0043, 0.043, 0.42, 3.6]}, "c": {"300 K": [0.029, 0.28, 2.3, 12], "600 K": [0.017, 0.17, 1.6, 11], "900 K": [0.013, 0.13, 1.3, 11]}}, "undoped_seebeck_coefficient_microvolt_per_K": {"900 K": -438}, "undoped_seebeck_coefficient_with_scattering_by_density_of_states_microvolt_per_K": {"900 K": -742}, "undoped_seebeck_coefficient_by_axis_microvolt_per_K": {"a": {"900 K": -501}, "b": {"900 K": -561}, "c": {"900 K": -232}}, "undoped_conductivity_over_relaxation_time_1e18_per_ohm_m_s": {"900 K": 0.0012}, "undoped_conductivity_over_relaxation_time_by_axis_1e18_per_ohm_m_s": {"a": {"900 K": 0.002}, "b": {"900 K": 0.00066}, "c": {"900 K": 0.00099}}, "undoped_carriers_of_each_sign_per_cm3": {"900 K": 2.6e+16}, "fermi_level_below_the_valence_band_top_eV": {"300 K": [-0.1, -0.04, 0.03, 0.15], "600 K": [-0.28, -0.16, -0.03, 0.13], "900 K": [-0.48, -0.3, -0.12, 0.09]}, "conductivity_mass_in_electron_masses": {"300 K": [1.5, 1.5, 1.6, 2.3], "600 K": [2.0, 2.0, 2.1, 2.6], "900 K": [2.5, 2.5, 2.6, 3.0]}, "seebeck_mass_in_electron_masses": {"300 K": [1.7, 1.7, 1.8, 2.3], "600 K": [2.1, 2.1, 2.1, 2.3], "900 K": [2.2, 2.2, 2.2, 2.2]}, "highest_power_factor_over_relaxation_time_1e10_W_per_m_K2_s": {"300 K": 6.8, "600 K": 17, "900 K": 24}, "doping_at_that_power_factor_per_cm3": {"300 K": 3e+20, "600 K": 6e+20, "900 K": 9e+20}, "seebeck_coefficient_at_that_power_factor_microvolt_per_K": {"300 K": 116, "600 K": 153, "900 K": 168}, "gap_of_these_bands_eV": 1.39}, "ground_state": {"method": "r²SCAN+rVV10", "program": "dft", "energy_above_hull_meV_per_atom": 41, "magnetic_order": "none"}, "notes_on_the_results": {"notes": ["The bands have a gap of 1.39 eV, against a gap of 1.54 eV without spin–orbit coupling. r²SCAN puts empty f bands too low and filled ones too high, so these results would be unreliable if the narrow f bands of La lay near a band edge, which this calculation doesn't tell.", "Within 0.3 eV of their top, the valence bands have maxima at Γ (one valley), at Γ (one valley, 0.08 eV lower), at the zone-boundary point k = (0, 1, 0.5) (one valley, 0.17 eV lower), at a point near k = (0.38, 1, 0.4) (one valley, in one spin–orbit branch, 0.27 eV lower) and further off at other points. Here k is in the reciprocal axes of the conventional cell. Valleys with a barrier of under 15 meV between them count as one. Where the coupling parts the spins, a valley that is named for a point may lie beside it. Where two bands cross, the interpolation can make the crossing look like a valley.", "The sums count the calculated bands' states within 1.2 eV of the band edges, with BoltzTraP2's limit on the Fermi function's argument (fd._FD_XMAX) set to 60. For the second set, our script finds the mean squared velocity at each energy in bins of 0.005 meV, on up to eight randomly shifted k-meshes.", "BoltzTraP2 interpolated the bands from 311 k-points that symmetry leaves distinct, and misses further points near the edges by about 1 meV. The crystal's lattice planes lie up to 8.9 Å apart, so each k-point near a band edge was put on a line of 16 across the zone, at right angles to those planes. As a check, the sums were repeated with lines of half as many, and with a Fourier series that is smoother from one line to the next, each time with other random shifts. That changes the given tables of Seebeck coefficients and conductivities by 2% or less, with a coefficient's size taken as at least 86 μV/K and at most 500.", "At 900 K and light doping, the undoped crystal's own electrons and holes shrink the second set's values. Those values then hang on the gap.", "The undoped values hang on the gap, and the coefficient above all on the assumption that electrons and holes have the same relaxation time. At 900 K they hold only for a perfect crystal, since a real one's defects can outnumber so few carriers. At 300 and 600 K so few carriers cross the gap that they aren't given."]}, "run_times": {"this_property": ["r²SCAN single point, 2 runs (10 atoms): 32 s (36 k-points) and 67 s (144 k-points) on 4 vCPUs (Intel Xeon).", "r²SCAN single point with band energies, 3 runs (10 atoms, 36 k-points): from 18 s (bands at 15 k-points) to 35 s (bands at 62 k-points) on 4 vCPUs (AMD EPYC), summing to 73 s.", "r²SCAN+SOC single point with band energies, 3 runs (10 atoms, 36 k-points): from 59 s (bands at 35 k-points) to 93 s (bands at 68 k-points) on 16 vCPUs (Intel Xeon), summing to 3.9 min.", "r²SCAN+SOC single point with band energies (10 atoms, 36 k-points, bands at 208 k-points): 3.4 min on 16 vCPUs (Intel Xeon).", "BoltzTraP2, band interpolation and Boltzmann transport, 3 runs (10 atoms, 24 bands): from 15 s to 17 s (both of those: 311 irreducible k-points) on 4 vCPUs (AMD EPYC), summing to 47 s.", "BoltzTraP2, band interpolation and search for valleys (10 atoms, 24 bands, 109 irreducible k-points): 2 s on 4 vCPUs (AMD EPYC).", "Together these used 2.2 vCPU-hours."]}}